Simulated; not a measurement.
{"formula": "Ti2Pt2Cu", "space_group": "P4/mbm", "property": "relaxed structure and formation energy", "method": {"name": "r²SCAN", "program": "dft", "known_error": "On alloys and other crystals with few anions or none in our tests, it missed measured formation enthalpies by 0.05 eV per atom and volumes by 1.5% on average. Its competing phases and elements may have used any of our builds. Put on one zero, their energies agreed within 0.13 meV per atom in nine of ten, but about one magnetic run in fifty ended in another state."}, "notes": ["A learned potential took the relaxation's first steps, and DFT finished it. No distortion of lower symmetry was looked for, except any that an order of spins or orbitals brings, so the crystal may be unstable against one.", "The values with spin–orbit coupling rest on a further run, with no atom moved. All the others leave it out.", "The hull is built from a list of measured and predicted phases of these elements, in the same method. Most of those were relaxed by a learned potential and then loosely by DFT, which in a few left the potential's cell as it was.", "In our tests the cohesive energies of 22 transition metals missed by 0.4 eV per atom on average, and a compound carries its elements' errors in proportion.", "The states at the Fermi level are averaged over about 0.1 eV.", "The formation energy is relative to ω-Ti (lower in r²SCAN than its usual form), fcc Pt and fcc Cu.", "Our list of phases has no other structure of this formula, so none was compared."], "values": {"formation_energy_eV_per_atom": -0.667, "energy_above_hull_meV_per_atom": 145, "cohesive_energy_eV_per_atom": 5.59, "band_gap_eV": 0.0, "states_at_fermi_level_per_eV_per_atom": 0.62, "unenhanced_sommerfeld_coefficient_mJ_per_K2_per_mol_of_atoms": 1.47, "density_g_per_cm3": 11.48, "volume_Å3_per_atom": 15.89, "magnetic_order": "none", "formation_energy_with_spin_orbit_eV_per_atom": -0.663, "band_gap_with_spin_orbit_eV": 0.0, "states_at_fermi_level_with_spin_orbit_per_eV_per_atom": 0.6, "dimensions_of_bonding": 3, "is_polar": false, "nearest_neighbours_Å": {"Ti–Pt": 2.54, "Pt–Cu": 2.84}, "neighbours": {"Ti": "6 Pt (2 at 2.54 and 4 at 2.67 Å), 2 Ti at 2.97 Å and 4 Cu at 3.11 Å", "Pt": "6 Ti (2 at 2.54 and 4 at 2.67 Å), 3 Pt (1 at 2.81 and 2 at 2.97 Å) and 2 Cu at 2.84 Å", "Cu": "4 Pt at 2.84 Å, 2 Cu at 2.97 Å and 8 Ti at 3.11 Å"}, "lowest_mixture_of_other_formulas": [{"formula": "TiPtCu", "space_group": "I4mm", "share_of_atoms": 0.6, "formation_energy_eV_per_atom": -0.682, "structure_is_by_analogy": true}, {"formula": "TiPt", "space_group": "P2_1/m", "share_of_atoms": 0.4, "formation_energy_eV_per_atom": -1.005, "structure_is_by_analogy": true}], "energy_above_that_mixture_meV_per_atom": 145}, "structure": {"cell": {"a": 7.318, "c": 2.968}, "sites": [["Ti", "4g", 0.1654, 0.6654, 0], ["Pt", "4h", 0.3643, 0.8643, 0.5], ["Cu", "2b", 0, 0, 0.5]], "relaxed_in": "r²SCAN", "before_relaxation": {"source": "a calculated one from the Alexandria database", "space_group": "P4/mbm", "cell": {"a": 7.302, "c": 3.047}, "sites": [["Ti", "4g", 0.1652, 0.6652, 0], ["Pt", "4h", 0.3639, 0.8639, 0.5], ["Cu", "2b", 0, 0, 0.5]]}}, "notes_on_the_results": {"notes": ["No lower state came from starting with parallel or opposed spins."]}, "run_times": {"relaxation_and_ground_state": ["The learned potential PET-MAD, first guess at the structure, which DFT may not use (10 atoms): 15 s on 4 vCPUs (Intel Xeon).", "r²SCAN single point, 10 runs: from 14 s (10 atoms, 192 k-points, light settings) to 40 s (20 atoms, 96 k-points, spin-polarised, light settings) on 4 vCPUs (Intel Xeon), summing to 5.0 min.", "r²SCAN single point (20 atoms, 96 k-points, spin-polarised, light settings): 46 s on 16 vCPUs (Intel Xeon).", "r²SCAN relaxation (10 atoms, 224 k-points, 7 steps): 30 s on 4 vCPUs (Intel Xeon).", "r²SCAN single point with band energies (10 atoms, 288 k-points, bands at 158 k-points): 8 s on 16 vCPUs (AMD EPYC).", "r²SCAN single point with density of states (10 atoms, 108 k-points, 864-point k-mesh for the density of states): 18 s on 4 vCPUs (Intel Xeon).", "r²SCAN+SOC single point with density of states (10 atoms, 108 k-points, 864-point k-mesh for the density of states): 21 s on 16 vCPUs (Intel Xeon).", "Together these used 44 vCPU-minutes."]}}